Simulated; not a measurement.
{"formula": "ScAl7N8", "space_group": "Cm", "property": "a dopant's or impurity's charge states, levels and formation energy", "of": {"defect": "Ru on Sc's site"}, "series": ["Guests on Sc's site in ScAl7N8 (Cm)", "Ru on Sc's site in different crystals"], "results": {"r²SCAN": {"method": {"name": "r²SCAN supercell at one k-point, searched from several starting structures in PBEsol, corrected for its size, and set against HSE06's band edges, with the energies of the states that are stable or nearly so from a larger supercell of 128 atoms", "program": "VASP 6.6.1 for the supercells and the alignment of the band edges, and our DFT code for the host's permittivities, gap in HSE06 and competing phases, with our own scripts for the search, the relaxations and the size correction", "known_error": "As it's run here, against 33 measured levels of 4d and 5d metals on a site (21 in Si or Ge), this method was 0.18 eV off on average, or 14% of the gap (35% at worst), and mostly too high, where guessing mid-gap is 26% off. Any that it didn't find in the gap (5) count as at its edge. That passed our mark. The tests of the method as it's run here weren't blind: the calculation, and our rules for which values count, were refined after results on those cases had been seen, though nothing was fitted to them. Formation energies were checked only for 8 interstitial 3d metals in Si, and were 0.43 eV (16%) from measured ones on average, and mostly too low.", "formation_energies": "They are VASP's, all raised by 0.03 eV, which is our DFT code's difference from it on single points at a charge of +1, each with its own elements. That is because VASP's PAW files here are lighter. At a charge of +3 the shifted energy still lies about 0.10 eV above our DFT code's."}, "values": {"host_band_gap_in_HSE06_eV": 5.35, "stable_charges": [3, 2, 1, 0, -1, -2], "transition_levels": [{"charges": "+3/+2", "above_valence_band_eV": 0.6, "below_conduction_band_eV": 4.74}, {"charges": "+2/+1", "above_valence_band_eV": 1.35, "below_conduction_band_eV": 3.99}, {"charges": "+1/0", "above_valence_band_eV": 3.22, "below_conduction_band_eV": 2.12}, {"charges": "0/-1", "above_valence_band_eV": 3.88, "below_conduction_band_eV": 1.46}, {"charges": "-1/-2", "above_valence_band_eV": 4.41, "below_conduction_band_eV": 0.94}], "formation_energy_with_fermi_level_at_valence_band_top_eV": {"+4": -1.27, "+3": -1.89, "+2": -1.29, "+1": 0.06, "0": 3.28, "-1": 7.17, "-2": 11.57, "-3": 16.94, "-4": 23.14}, "formation_energy_with_fermi_level_in_mid_gap_eV": 2.73, "growth_for_these_energies": {"favours_the_defect": "most", "chemical_potentials_from_elements_at_0_K_eV": {"Ru": 0.0, "Sc": -3.33}, "in_equilibrium_with": ["the phases into which the crystal would decompose, in its place", "N₂ gas at 1000 K and 1 bar", "elemental Ru", "solid ScN from the Materials Project"]}, "unpaired_electrons": {"+3": 2, "+2": 1, "+1": 0, "0": 1, "-1": null, "-2": 3}, "capture_of_a_carrier": {"charge_before": 0, "captures": "hole", "zero_phonon_line_eV": 3.22, "relaxation_energy_eV": 0.69, "mean_phonon_energy_meV": 79, "huang_rhys_factor": 8.8, "classical_barrier_to_nonradiative_capture_eV": 2.32, "emission_peak_if_radiative_eV": 2.53, "emission_width_at_300_K_eV": 0.58}}, "bader_charges": {"method": "Bader's partition of r²SCAN's density in our DFT code, on VASP's structures and spins, in units of e. They are usually much smaller than formal charges.", "by_the_cell's_charge": {"+3": {"guest": 1.63, "atom_that_it_replaces": 1.87, "nearest_neighbours": [{"element": "N", "count": 4, "mean_charge": -1.76, "in_the_perfect_crystal": -2.34}]}, "+2": {"guest": 1.46, "atom_that_it_replaces": 1.87, "nearest_neighbours": [{"element": "N", "count": 4, "mean_charge": -1.89, "in_the_perfect_crystal": -2.34}]}, "+1": {"guest": 1.25, "atom_that_it_replaces": 1.87, "nearest_neighbours": [{"element": "N", "count": 4, "mean_charge": -2.02, "in_the_perfect_crystal": -2.34}]}, "0": {"guest": 1.01, "atom_that_it_replaces": 1.87, "nearest_neighbours": [{"element": "N", "count": 4, "mean_charge": -2.14, "in_the_perfect_crystal": -2.34}]}, "−1": {"guest": 0.78, "atom_that_it_replaces": 1.87, "nearest_neighbours": [{"element": "N", "count": 4, "mean_charge": -2.26, "in_the_perfect_crystal": -2.34}]}, "−2": {"guest": 0.31, "atom_that_it_replaces": 1.87, "nearest_neighbours": [{"element": "N", "count": 4, "mean_charge": -2.33, "in_the_perfect_crystal": -2.34}]}}}, "second_code": {"method": "Our DFT code repeated the stable states in r²SCAN as single points on VASP's structures and spins, with its own PAW files and its own energies of the elements. It then searched each for a lower electronic state, with the spin free and the atoms held. The structures, the band edges, any change in a larger supercell and any hydrogen-like estimate are taken from the first calculation, so those aren't checked.", "levels_above_valence_band": {"(+3/+2)": {"VASP_eV": 0.6, "dft_eV": 0.65, "difference_as_percent_of_the_gap": 0.9}, "(+2/+1)": {"VASP_eV": 1.35, "dft_eV": 1.41, "difference_as_percent_of_the_gap": 1.0}, "(+1/0)": {"VASP_eV": 3.22, "dft_eV": 3.25, "difference_as_percent_of_the_gap": 0.4}, "(0/−1)": {"VASP_eV": 3.88, "dft_eV": 3.87, "difference_as_percent_of_the_gap": -0.2}, "(−1/−2)": {"VASP_eV": 4.41, "dft_eV": 4.39, "difference_as_percent_of_the_gap": -0.4}}, "formation_energy_from_the_elements_in_mid_gap": {"VASP_eV": 6.04, "dft_eV": 6.07, "difference_as_percent": 0.4}, "search_by_charge": {"+3": "It found no state more than 0.05 eV lower.", "+2": "It found no state more than 0.05 eV lower.", "+1": "It found no state more than 0.05 eV lower.", "0": "It found no state more than 0.05 eV lower.", "−1": "It found no state more than 0.05 eV lower.", "−2": "It found no state more than 0.05 eV lower."}}, "g0w0": {"method": "Our DFT code ran G₀W₀ from r²SCAN, without spin–orbit coupling, on the host's own cell, with a k-mesh of 3×3×3, and on the defect's closed shells, with the supercell's 64 sites and one k-point. A closed shell's quasiparticle gives the level with the atoms held, and our own code corrects that for the cell's size, taking its charge as a point. VASP's energy of the relaxation that follows is added where an electron leaves, and subtracted where one arrives. A level that takes several electrons at once is the mean of its steps. These levels weren't converged in the cell's size or checked against measurements, and a d or f level can depend strongly on the functional from which G₀W₀ starts.", "host's_gap_eV": 5.98, "levels": {"(+2/+1)": {"r²SCAN's_level_as_percent_of_HSE06's_gap": 25, "G₀W₀'s_level_above_its_valence_band_eV": 1.5, "as_percent_of_its_gap": 25, "steps": [{"from_charge": 1, "to_charge": 2, "G₀W₀'s_level_with_the_atoms_held_eV": 1.01, "r²SCAN's_relaxation_energy_eV": 0.5, "change_in_a_larger_supercell_eV": -0.01}]}, "(+1/0)": {"r²SCAN's_level_as_percent_of_HSE06's_gap": 60, "G₀W₀'s_level_above_its_valence_band_eV": 3.37, "as_percent_of_its_gap": 56, "steps": [{"from_charge": 1, "to_charge": 0, "G₀W₀'s_level_with_the_atoms_held_eV": 4.04, "r²SCAN's_relaxation_energy_eV": 0.68, "change_in_a_larger_supercell_eV": 0.01}]}}}}, "HSE06": {"method": {"name": "HSE06 supercell at one k-point, with the atoms relaxed from where r²SCAN left them after a search in PBEsol, and corrected for its size, with r²SCAN's changes of energy in a larger supercell of 128 atoms", "program": "Our DFT code, after the semilocal runs in VASP 6.6.1, with our own scripts for the search, the relaxations and the size correction", "known_error": "As it's run here, against 33 measured levels of 4d and 5d metals on a site (21 in Si or Ge), this method was 0.12 eV off on average, or 10% of the gap (32% at worst), and mostly too high, where guessing mid-gap is 26% off. Any that it didn't find in the gap (6) count as at its edge. That passed our mark. The tests of the method as it's run here weren't blind: the calculation, and our rules for which values count, were refined after results on those cases had been seen, though nothing was fitted to them."}, "values": {"host_band_gap_eV": 5.35, "stable_charges": [3, 2, 1, 0, -1, -2], "transition_levels": [{"charges": "+3/+2", "above_valence_band_eV": 0.29, "below_conduction_band_eV": 5.05}, {"charges": "+2/+1", "above_valence_band_eV": 1.13, "below_conduction_band_eV": 4.22}, {"charges": "+1/0", "above_valence_band_eV": 3.08, "below_conduction_band_eV": 2.26}, {"charges": "0/-1", "above_valence_band_eV": 3.71, "below_conduction_band_eV": 1.64}, {"charges": "-1/-2", "above_valence_band_eV": 4.32, "below_conduction_band_eV": 1.03}], "capture_of_a_carrier": {"charge_before": 0, "captures": "hole", "zero_phonon_line_eV": 3.08, "relaxation_energy_eV": 0.74, "mean_phonon_energy_meV": 83, "huang_rhys_factor": 8.9, "classical_barrier_to_nonradiative_capture_eV": 1.87, "emission_peak_if_radiative_eV": 2.35, "emission_width_at_300_K_eV": 0.61}}}, "DD-RSH-CAM": {"method": {"name": "DD-RSH-CAM supercell at one k-point, with the atoms relaxed from where r²SCAN left them after a search in PBEsol, and corrected for its size, with r²SCAN's changes of energy in a larger supercell of 128 atoms", "program": "Our DFT code, after the semilocal runs in VASP 6.6.1, with our own scripts for the search, the relaxations and the size correction", "known_error": "As it's run here, against 31 measured levels of 4d and 5d metals on a site (21 in Si or Ge), this method was 0.17 eV off on average, or 13% of the gap (32% at worst), and mostly too high, where guessing mid-gap is 25% off. Any that it didn't find in the gap (6) count as at its edge. That passed our mark. It gave no value for 2 more. The tests of the method as it's run here weren't blind: the calculation, and our rules for which values count, were refined after results on those cases had been seen, though nothing was fitted to them."}, "values": {"host_band_gap_eV": 6.0, "stable_charges": [3, 2, 1, 0, -1, -2], "transition_levels": [{"charges": "+3/+2", "above_valence_band_eV": 0.68, "below_conduction_band_eV": 5.32}, {"charges": "+2/+1", "above_valence_band_eV": 1.49, "below_conduction_band_eV": 4.52}, {"charges": "+1/0", "above_valence_band_eV": 3.5, "below_conduction_band_eV": 2.51}, {"charges": "0/-1", "above_valence_band_eV": 3.91, "below_conduction_band_eV": 2.09}, {"charges": "-1/-2", "above_valence_band_eV": 5.04, "below_conduction_band_eV": 0.96}], "capture_of_a_carrier": {"charge_before": 0, "captures": "hole", "zero_phonon_line_eV": 3.5, "relaxation_energy_eV": 0.79, "mean_phonon_energy_meV": 83, "huang_rhys_factor": 9.5, "classical_barrier_to_nonradiative_capture_eV": 2.32, "emission_peak_if_radiative_eV": 2.71, "emission_width_at_300_K_eV": 0.63}}}}, "agreement": "The functionals r²SCAN, HSE06 and DD-RSH-CAM agree that this defect can turn positive (a donor level) or negative (an acceptor level), and that it is stable at a charge of +3, +2, +1, 0, −1 and −2. A level counts here however deep it is, and needn't dope the crystal. Of the levels that can be compared, (0/−1) differs most: r²SCAN, HSE06 and DD-RSH-CAM put it 73%, 69% and 65% of the way up their gaps, and differ by 8% of the gap. These results aren't independent: the hybrids start from r²SCAN's structures and spins, or from each other's, and try no other charge, and r²SCAN takes HSE06's band edges.", "formation_energy_from_the_elements_in_mid_gap": {"about": "The guest comes from its element at 0 K, and any atom that it replaces returns to its own, so no compound limits their chemical potentials. The Fermi level is in the middle of HSE06's gap, and each method has its own lowest charge there. The elements have r²SCAN's structures and magnetic orders in each method, but for weak moments and moves worth under 0.05 eV, and any change that r²SCAN found in a larger supercell is added in each. Unless it's noted otherwise, the r²SCAN and rev-vdW-DF2 values are VASP's, shifted by our DFT code's difference from it on single points in r²SCAN. The HSE06 value comes from the same code and supercells as its levels, with no dispersion forces. The rev-vdW-DF2 value comes from single points in VASP on r²SCAN's structures and spins, at each charge within 0.5 eV of the lowest in r²SCAN. HSE06's and rev-vdW-DF2's formation energies haven't been checked against measurements. HSE06's value rests on elemental Ru and Sc, and a hybrid is poorly suited to a metal with partly filled d bands.", "r²SCAN": {"program": "VASP, shifted towards our DFT code", "charge": 1, "energy_eV": 6.07}, "HSE06": {"program": "our DFT code", "charge": 1, "energy_eV": 5.83, "by_charge_with_fermi_level_at_valence_band_top_eV": {"+3": 1.74, "+2": 2.03, "+1": 3.16, "0": 6.24, "−1": 9.95, "−2": 14.27}}, "rev-vdW-DF2": {"program": "VASP, shifted towards our DFT code", "charge": 1, "energy_eV": 6.08}, "agreement": {"on_the_sign": "they agree", "spread_eV": 0.25, "spread_as_percent_of_the_mean_size": 4}}, "explaining_quantities": {"about": "These are for the first supercell, and the charges that came out stable, except those whose energy is only an estimate. Each functional relaxes from the last one's structure, and stops once it's predicted to gain under 8 meV more (16 in r²SCAN, after its first step), so distances may be a few hundredths of an Å off its own minimum, or still the last one's. One k-point can split bonds that should be equal, by as much as 6% for a soft centre in a narrow gap, and so a splitting of that size doesn't show a real distortion. A guest's move off its site may be false too. Orbitals are Kohn–Sham ones at the supercell's one k-point, which misses the band edges, and count from that functional's own valence-band top with no correction for the cell's charge, so they aren't transition levels. The nearest atoms needn't all be bonded.", "host_band_edges_on_r²SCAN's_structure_with_the_mean_potentials_aligned": {"r²SCAN": {"valence_band_top_eV": 0.0, "conduction_band_bottom_eV": 4.67}, "HSE06": {"valence_band_top_eV": -0.62, "conduction_band_bottom_eV": 4.72}}, "host_static_permittivity_in_r²SCAN_principal_values": [8.4, 8.5, 10.1], "r²SCAN": {"moments_and_shares": "within VASP's atomic spheres", "nearest_atoms_of_the_replaced_atom_Å": {"N": [2.03, 2.03, 2.04, 2.07]}, "by_charge": {"+3": {"no_atom_moved_in_this_functional": true, "nearest_atoms_Å": {"N": [1.87, 1.87, 1.87, 1.91]}, "guest_off_its_site_Å": 0.01, "largest_move_of_a_host_atom_Å": 0.18, "the_cell's_moment_μB": 2, "moment_on_the_guest_μB": 1.13, "highest_filled_orbital": {"eV": -0.05, "percent_on_the_guest": 16}, "lowest_empty_orbital": {"eV": 0.92, "percent_on_the_guest": 64}}, "+2": {"no_atom_moved_in_this_functional": true, "nearest_atoms_Å": {"N": [1.89, 1.89, 1.93, 1.98]}, "guest_off_its_site_Å": 0.07, "largest_move_of_a_host_atom_Å": 0.16, "the_cell's_moment_μB": 1, "moment_on_the_guest_μB": 0.64, "highest_filled_orbital": {"eV": 0.93, "percent_on_the_guest": 66}, "lowest_empty_orbital": {"eV": 1.32, "percent_on_the_guest": 68}}, "+1": {"no_atom_moved_in_this_functional": true, "nearest_atoms_Å": {"N": [1.94, 1.94, 1.94, 2.06]}, "guest_off_its_site_Å": 0.14, "largest_move_of_a_host_atom_Å": 0.15, "the_cell's_moment_μB": 0, "highest_filled_orbital": {"eV": 1.38, "percent_on_the_guest": 72}, "lowest_empty_orbital": {"eV": 3.01, "percent_on_the_guest": 67}}, "0": {"nearest_atoms_Å": {"N": [2.0, 2.03, 2.03, 2.12]}, "guest_off_its_site_Å": 0.18, "largest_move_of_a_host_atom_Å": 0.12, "the_cell's_moment_μB": 1, "moment_on_the_guest_μB": 0.67, "highest_filled_orbital": {"eV": 2.58, "percent_on_the_guest": 67}, "lowest_empty_orbital": {"eV": 3.31, "percent_on_the_guest": 68}}, "-1": {"is_settled": false, "nearest_atoms_Å": {"N": [2.05, 2.07, 2.2, 2.2]}, "guest_off_its_site_Å": 0.31, "largest_move_of_a_host_atom_Å": 0.21, "the_cell's_moment_μB": 4, "moment_on_the_guest_μB": 2.79, "highest_filled_orbital": {"eV": 2.47, "percent_on_the_guest": 85}, "lowest_empty_orbital": {"eV": 3.35, "percent_on_the_guest": 86}}, "-2": {"nearest_atoms_Å": {"N": [2.13, 2.2, 2.21, 2.21]}, "guest_off_its_site_Å": 0.38, "largest_move_of_a_host_atom_Å": 0.43, "the_cell's_moment_μB": 3, "moment_on_the_guest_μB": 2.07, "highest_filled_orbital": {"eV": 2.96, "percent_on_the_guest": 85}, "lowest_empty_orbital": {"eV": 4.39, "percent_on_the_guest": 75}}}}, "HSE06": {"moments_and_shares": "Hirshfeld's and Voronoi's, in our DFT code", "nearest_atoms_of_the_replaced_atom_Å": {"N": [2.02, 2.02, 2.03, 2.07]}, "by_charge": {"+3": {"nearest_atoms_Å": {"N": [1.84, 1.84, 1.84, 1.87]}, "guest_off_its_site_Å": 0.01, "largest_move_of_a_host_atom_Å": 0.19, "the_cell's_moment_μB": 2, "moment_on_the_guest_μB": 1.14, "highest_filled_orbital": {"eV": -0.08, "percent_on_the_guest": 8}, "lowest_empty_orbital": {"eV": 1.91, "percent_on_the_guest": 50}}, "+2": {"nearest_atoms_Å": {"N": [1.85, 1.86, 1.9, 1.95]}, "guest_off_its_site_Å": 0.07, "largest_move_of_a_host_atom_Å": 0.17, "the_cell's_moment_μB": 1, "moment_on_the_guest_μB": 0.65, "highest_filled_orbital": {"eV": 0.7, "percent_on_the_guest": 44}, "lowest_empty_orbital": {"eV": 2.42, "percent_on_the_guest": 55}}, "+1": {"nearest_atoms_Å": {"N": [1.91, 1.92, 1.92, 2.04]}, "guest_off_its_site_Å": 0.11, "largest_move_of_a_host_atom_Å": 0.14, "the_cell's_moment_μB": 0, "highest_filled_orbital": {"eV": 1.14, "percent_on_the_guest": 52}, "lowest_empty_orbital": {"eV": 4.11, "percent_on_the_guest": 46}}, "0": {"nearest_atoms_Å": {"N": [1.99, 2.0, 2.0, 2.09]}, "guest_off_its_site_Å": 0.17, "largest_move_of_a_host_atom_Å": 0.13, "the_cell's_moment_μB": 1, "moment_on_the_guest_μB": 0.66, "highest_filled_orbital": {"eV": 2.5, "percent_on_the_guest": 46}, "lowest_empty_orbital": {"eV": 4.33, "percent_on_the_guest": 48}}, "-1": {"nearest_atoms_Å": {"N": [2.06, 2.08, 2.16, 2.16]}, "guest_off_its_site_Å": 0.24, "largest_move_of_a_host_atom_Å": 0.19, "the_cell's_moment_μB": 4, "moment_on_the_guest_μB": 2.8, "highest_filled_orbital": {"eV": 2.24, "percent_on_the_guest": 41}, "lowest_empty_orbital": {"eV": 4.58, "percent_on_the_guest": 71}}, "-2": {"nearest_atoms_Å": {"N": [2.13, 2.18, 2.19, 2.19]}, "guest_off_its_site_Å": 0.34, "largest_move_of_a_host_atom_Å": 0.41, "the_cell's_moment_μB": 3, "moment_on_the_guest_μB": 2.09, "highest_filled_orbital": {"eV": 2.81, "percent_on_the_guest": 48}, "lowest_empty_orbital": {"eV": 5.51, "percent_on_the_guest": 45}}}}, "DD-RSH-CAM": {"moments_and_shares": "Hirshfeld's and Voronoi's, in our DFT code", "nearest_atoms_of_the_replaced_atom_Å": {"N": [2.02, 2.02, 2.03, 2.07]}, "by_charge": {"+3": {"nearest_atoms_Å": {"N": [1.84, 1.84, 1.84, 1.86]}, "guest_off_its_site_Å": 0.01, "largest_move_of_a_host_atom_Å": 0.2, "the_cell's_moment_μB": 2, "moment_on_the_guest_μB": 1.26, "highest_filled_orbital": {"eV": -0.15, "percent_on_the_guest": 3}, "lowest_empty_orbital": {"eV": 2.99, "percent_on_the_guest": 52}}, "+2": {"nearest_atoms_Å": {"N": [1.86, 1.86, 1.9, 1.94]}, "guest_off_its_site_Å": 0.06, "largest_move_of_a_host_atom_Å": 0.17, "the_cell's_moment_μB": 1, "moment_on_the_guest_μB": 0.71, "highest_filled_orbital": {"eV": 0.48, "percent_on_the_guest": 38}, "lowest_empty_orbital": {"eV": 3.51, "percent_on_the_guest": 57}}, "+1": {"nearest_atoms_Å": {"N": [1.92, 1.92, 1.92, 2.01]}, "guest_off_its_site_Å": 0.06, "largest_move_of_a_host_atom_Å": 0.12, "the_cell's_moment_μB": 0, "highest_filled_orbital": {"eV": 0.85, "percent_on_the_guest": 45}, "lowest_empty_orbital": {"eV": 5.08, "percent_on_the_guest": 45}}, "0": {"nearest_atoms_Å": {"N": [2.0, 2.0, 2.01, 2.07]}, "guest_off_its_site_Å": 0.12, "largest_move_of_a_host_atom_Å": 0.11, "the_cell's_moment_μB": 1, "moment_on_the_guest_μB": 0.71, "highest_filled_orbital": {"eV": 2.32, "percent_on_the_guest": 43}, "lowest_empty_orbital": {"eV": 5.33, "percent_on_the_guest": 49}}, "-1": {"nearest_atoms_Å": {"N": [2.08, 2.11, 2.17, 2.17]}, "guest_off_its_site_Å": 0.19, "largest_move_of_a_host_atom_Å": 0.19, "the_cell's_moment_μB": 4, "moment_on_the_guest_μB": 2.98, "highest_filled_orbital": {"eV": 2.12, "percent_on_the_guest": 70}, "lowest_empty_orbital": {"eV": 5.88, "percent_on_the_guest": 69}}, "-2": {"nearest_atoms_Å": {"N": [2.18, 2.21, 2.21, 2.21]}, "guest_off_its_site_Å": 0.3, "largest_move_of_a_host_atom_Å": 0.41, "the_cell's_moment_μB": 3, "moment_on_the_guest_μB": 2.26, "highest_filled_orbital": {"eV": 2.81, "percent_on_the_guest": 72}, "lowest_empty_orbital": {"eV": 6.75, "percent_on_the_guest": 31}}}}}, "structure": {"host": {"relaxed_in": "r²SCAN", "relaxed_by": "our DFT code", "cell": {"a": 10.037, "b": 6.322, "c": 7.426, "beta": 132.42}, "sites": [["Sc", "2a", 0, 0, 0], ["Al", "2a", 0.0914, 0, 0.6677], ["Al", "2a", 0.5068, 0, 0.0055], ["Al", "2a", 0.5827, 0, 0.6645], ["Al", "4b", 0.2545, 0.253, 0.5017], ["Al", "4b", 0.3413, 0.2476, 0.1728], ["N", "2a", 0.2063, 0, 1.0004], ["N", "2a", 0.2828, 0, 0.6684], ["N", "2a", 0.7005, 0, 0.0034], ["N", "2a", 0.7621, 0, 0.6476], ["N", "4b", 0.0329, 0.2643, 0.1804], ["N", "4b", 0.4455, 0.2523, 0.5034]], "starting_structure": "an ordered model of a disordered alloy, made by putting other elements into a structure from the Materials Project or the Crystallography Open Database and relaxing it with the learned potential PET-OMat"}, "defect_in_r²SCAN": {"supercell_vectors_Å": [[-5.012, 6.322, 5.48], [5.012, 6.322, -5.48], [-5.026, 6.322, -5.484]], "the_16_nearest_atoms_from_the_guest_by_charge_Å": {"+3": [["N", -0.51, 1.55, 0.9], ["N", -0.55, 0.0, -1.79], ["N", -0.51, -1.55, 0.9], ["N", 1.91, 0.0, 0.0], ["N", -3.03, 0.0, 0.01], ["Al", -2.52, 1.58, 0.93], ["Al", -2.52, -1.58, 0.93], ["Al", -2.57, 0.0, -1.83], ["Al", 2.57, 1.62, 0.97], ["Al", 0.08, 1.63, -2.74], ["Al", 2.57, -1.62, 0.97], ["Al", 0.08, -1.63, -2.74], ["Al", 0.1, 3.2, -0.03], ["Al", 0.1, -3.21, -0.03], ["Al", 0.08, 1.56, 2.8], ["Al", 0.08, -1.57, 2.8]], "+2": [["N", -0.47, -1.6, 0.87], ["N", -0.47, 1.61, 0.87], ["N", -0.53, 0.01, -1.85], ["N", 1.98, 0.0, -0.04], ["N", -2.96, 0.0, -0.03], ["Al", -2.45, -1.59, 0.89], ["Al", -2.45, 1.59, 0.89], ["Al", -2.49, 0.0, -1.87], ["Al", 0.12, -1.57, 2.74], ["Al", 0.12, 1.58, 2.74], ["Al", 2.6, -1.59, 0.92], ["Al", 2.6, 1.59, 0.92], ["Al", 0.12, -1.59, -2.77], ["Al", 0.13, 1.6, -2.77], ["Al", 0.15, -3.2, -0.07], ["Al", 0.15, 3.2, -0.07]], "+1": [["N", -0.41, 1.63, 0.96], ["N", -0.41, -1.63, 0.96], ["N", -0.46, 0.0, -1.89], ["N", 2.06, 0.0, 0.0], ["N", -2.86, 0.0, 0.01], ["Al", -2.34, 1.6, 0.94], ["Al", -2.34, -1.6, 0.94], ["Al", -2.39, 0.0, -1.84], ["Al", 0.21, -1.59, -2.73], ["Al", 0.21, 1.59, -2.73], ["Al", 0.22, -3.17, 0.0], ["Al", 0.22, 3.17, 0.0], ["Al", 0.21, 1.58, 2.77], ["Al", 0.21, -1.58, 2.77], ["Al", 2.66, 1.56, 0.94], ["Al", 2.66, -1.56, 0.94]], "0": [["N", -0.46, 0.0, -1.95], ["N", -0.39, 1.65, 1.12], ["N", -0.39, -1.65, 1.12], ["N", 2.12, 0.0, 0.08], ["N", -2.82, 0.0, 0.09], ["Al", -2.35, 0.0, -1.79], ["Al", -2.28, -1.59, 1.04], ["Al", -2.28, 1.59, 1.04], ["Al", 0.22, -1.58, -2.66], ["Al", 0.22, 1.58, -2.66], ["Al", 0.22, -3.14, 0.11], ["Al", 0.22, 3.14, 0.11], ["Al", 2.7, 0.0, -1.73], ["Al", 2.67, 1.55, 1.03], ["Al", 2.67, -1.55, 1.03], ["Al", 0.22, 1.58, 2.86]], "-1, not settled": [["N", -0.95, 0.0, -1.82], ["N", 2.05, 0.0, 0.25], ["N", -0.81, -1.65, 1.2], ["N", -0.81, 1.66, 1.2], ["Al", 2.35, 0.0, -1.61], ["Al", -0.2, -1.56, -2.51], ["Al", -0.2, 1.56, -2.51], ["Al", 2.35, -1.58, 1.18], ["Al", 2.35, 1.59, 1.18], ["Al", -0.19, -3.11, 0.23], ["Al", -0.19, 3.11, 0.23], ["Al", -2.79, 0.0, -1.62], ["Al", -2.67, -1.56, 1.13], ["Al", -2.67, 1.56, 1.13], ["Al", -0.19, 1.58, 2.93], ["Al", -0.19, -1.58, 2.93]], "-2": [["N", 2.13, 0.0, 0.01], ["N", -1.07, 0.0, -1.92], ["N", -1.01, 1.67, 1.04], ["N", -1.01, -1.67, 1.04], ["Al", 2.18, -1.57, 0.97], ["Al", 2.18, 1.57, 0.97], ["Al", 2.21, 0.0, -1.82], ["Al", -0.35, -1.53, -2.64], ["Al", -0.35, 1.53, -2.64], ["Al", -0.34, -3.08, 0.06], ["Al", -0.34, 3.08, 0.06], ["Al", -0.35, 1.57, 2.74], ["Al", -0.35, -1.57, 2.74], ["Al", -2.85, -1.55, 0.95], ["Al", -2.85, 1.55, 0.95], ["Al", -2.91, 0.0, -1.77]]}}}, "notes": {"on all the methods": ["Charges from +5 to −5 were calculated, in a supercell of 64 atoms whose images lie 9.8 Å apart. There, at one mean-value k-point, away from Γ, VASP relaxed 112 defect structures with PBEsol, and then, with r²SCAN, the best at each charge that the defect held. A relaxation stops, often at its first step in the second functional, once it is predicted to gain under 4 meV more in the first or 8 meV in the second (16 after its first step), and that gain is counted. One that runs out of steps may have up to 50 meV left. The size correction (after Kumagai and Oba) uses a static permittivity of 8.4 to 10.1 by axis. Of the structures in PBEsol, 44 began from random distortions, at charges of +3, +2, +1, 0, −1, −2 and −3. Where PBEsol left other forms near the best there, the lowest few were relaxed in r²SCAN too. Last, five in PBEsol began from the best structure of a nearby charge. That stage found no clearly lower state that is counted.", "Only the nearest neighbours are listed, so longer bonds may be left out.", "Every value leaves out spin–orbit coupling, which in r²SCAN hardly changes the host's gap.", "The host was relaxed with its symmetry kept. On a coarser k-mesh that both codes took, VASP's gap with the supercell's PAW files differs from our DFT code's in HSE06 by −0.011 eV (−0.2%), and in DD-RSH-CAM by −0.051 eV (−0.8%). The conduction-band bottom is set by our DFT code's gap, so depths below it from VASP's cells would change by as much against VASP's own.", "DD-RSH-CAM's share of exact exchange comes from the electronic permittivity in r²SCAN, and wasn't made self-consistent. Fitted to the screening in the random-phase approximation on r²SCAN's bands, its inverse range is 1.42 Å⁻¹.", "The search can still miss a lower structure. In 91 settled defects of a random sample, twelve further random starting structures at each charge that they held lowered the least energy at some Fermi level by over 0.1 eV in 11, in r²SCAN's first supercell. The median of those falls was 0.4 eV (17% of the gap), and the largest 1.9 eV. Counting unstable charges too, 27 of 424 states fell by over 0.1 eV. This record's values include no such further random structures.", "To scale any error here, 0.1 eV is 1.9% of this crystal's gap in HSE06. The tests and other runs of ours that the methods' notes cite mostly used earlier builds of the programs."], "on r²SCAN": ["Aligned by the mean electrostatic potential, HSE06's valence-band top lies 0.62 eV below r²SCAN's, and its conduction-band bottom 0.05 eV above r²SCAN's, whose gap is 4.67 eV with the supercell's settings. Unless it is said below, a deep level stays put while those edges move, so its depth changes by that edge's shift.", "With r²SCAN, VASP also relaxed the states that are stable or nearly so in a larger supercell, of 128 atoms whose images lie 11.9 Å apart, and corrected them likewise. That changed their energies by −0.05 eV at +3, −0.01 eV at +2, −0.01 eV at +1, −0.01 eV at 0, −0.01 eV at −1, −0.01 eV at −2 and +0.04 eV at −3. The results include those changes, while the structures and the relaxation that follows a capture are the first cell's. Any other charge takes the change of the nearest one that was repeated. Counting from the valence-band top, the first cell alone gave (+3/+2) at 0.56 eV; (+2/+1) at 1.36 eV; (+1/0) at 3.22 eV; (0/−1) at 3.89 eV; (−1/−2) at 4.40 eV; (−2/−3) at 5.31 eV.", "At a charge of −1, with four unpaired electrons and 81% of the atoms' spin on one Ru, it has 4 N at 2.05 to 2.20 Å, where Sc had 4 N at 2.02 to 2.07 Å, and lies 0.3 Å off the site. At a charge of −2, with three unpaired electrons and 84% of the atoms' spin on one Ru, it has 4 N at 2.13 to 2.21 Å, where Sc had 4 N at 2.02 to 2.07 Å, and lies 0.4 Å off the site. At a charge of 0, with one unpaired electron and 79% of the atoms' spin on one Ru, it has 4 N at 2.00 to 2.12 Å, where Sc had 4 N at 2.02 to 2.07 Å. At a charge of +1, it has 4 N at 1.94 to 2.06 Å, where Sc had 4 N at 2.02 to 2.07 Å. At a charge of +2, with one unpaired electron and 71% of the atoms' spin on one Ru, it has 4 N at 1.89 to 1.98 Å, where Sc had 4 N at 2.02 to 2.07 Å.", "These energies put the crystal 84 meV per atom above its competing phases of other formulas, so it is taken as level with them, which narrows the chemical potentials' range or fixes them.", "At a charge of 0 the defect can capture a hole from the valence-band top, which frees 3.22 eV. The atoms then move, by 1.3 amu^½ Å in mass-weighted distance, and give 0.69 eV to phonons, so the emission peaks at 2.53 eV. Of that relaxation, 0.22 eV is the correction for the cell's size, mostly for the ions' polarisation beyond it. The motion and its forces are only those within the cell. By the forces that set off that motion, the phonons' mean energy is 79 meV, and so the Huang–Rhys factor is 8.8. That makes the band 0.55 eV wide at half its height in the cold, and 0.58 eV at 300 K. The two states' parabolas cross 2.3 eV up, which is the classical barrier to capture without light. Any error in HSE06's gap passes into these energies. Stiff modes rule the phonons' mean energy, so the Huang–Rhys factor is a lower bound. This isn't the light of a transition within Ru's own d or f shells, which wasn't calculated. The hole is taken from its band's edge, though by this method it first traps itself in this crystal, by 0.40 eV, which would lower the zero-phonon line by as much. In our tests of an earlier version of this method in GaN, emission peaks were 0.15 to 0.9 eV too low, or 4 to 26% of its gap.", "Where Ru has a partly filled d or f shell, its levels are less sure, since r²SCAN misplaces such a shell. The spin isn't settled, since in the first supercell, with two unpaired electrons the charge of −1 lies only about 0.04 eV higher than with four.", "With the Fermi level at the valence-band top, the formation energy is −0.37 eV at a charge of +5 and 29.39 eV at −5. By these runs those charges are never stable, and in a larger cell the defect may not keep them.", "N₂ is taken as no richer than at 1000 K and 1 bar, and all else is at 0 K. With the Fermi level less than 0.65 eV above the valence-band top its energy is below zero, so it would form until it had pushed the Fermi level back. No growth is in equilibrium with so unstable a crystal. ", "At a charge of +4, where it isn't stable, the last carriers may be the band's own, which only so small a cell holds near the defect. The size correction reaches 4.0 eV in the first supercell, so the energy at a charge of +4, +3, −3 and −4 is less sure. The level (+3/+2) lies inside r²SCAN's own valence band, and would leave the gap if it moved with that edge to HSE06's. Its structure at a charge of +3 isn't described here, and may differ by bonds that are broken or made. HSE06 often makes so wide a gap too narrow, by a few tenths of an eV or, in the widest, by over 2 eV, so levels may lie further from one edge or both than is given, and one just inside the true gap may be missed. The edges' error also passes into the formation energies of charged states, and of those with a shallow or localised carrier.", "The chemical potentials rest on energies at 0 K in r²SCAN, by our DFT code, of the elements, the host and any competing phases, each relaxed within its symmetry and searched for lower magnetic states in small cells. Those phases were picked from lists of known and predicted crystals by earlier calculations and learned potentials' estimates, so one may have been missed. Unmeasured cells that seem to be only the host with a little of the guest weren't counted."], "on HSE06": ["Our DFT code then relaxed the perfect cell and twelve of the defect's structures in HSE06, on the same lattice. The perfect cell's atoms moved by up to 0.01 Å, which gained 0.01 eV, and the defect's structures were given the same moves beforehand. The valence-band top and the gap of 5.35 eV are HSE06's by our DFT code for the crystal's own cell, whose atoms were relaxed likewise, but on a k-mesh and with its symmetry kept. That hardly changed the gap.", "At each structure's end our DFT code searched for a lower electronic state, with the net spin free. The atoms were held in that search, so it can miss a state that is lower only once they have moved. For the states that count it found none more than 0.03 eV lower.", "With r²SCAN, VASP also relaxed the states that are stable or nearly so in a larger supercell, of 128 atoms whose images lie 11.9 Å apart, and corrected them likewise. That changed their energies by −0.05 eV at +3, −0.01 eV at +2, −0.01 eV at +1, −0.01 eV at 0, −0.01 eV at −1, −0.01 eV at −2 and +0.04 eV at −3. HSE06 wasn't run in that cell, and its energies at those charges are given the same changes. Any other charge takes the change of the nearest one that was repeated.", "As the Fermi level rises through the gap, the defect's charge goes from +3 to +2, then +1, then 0, then −1, then −2. (+3/+2) lies 0.29 eV above the valence-band top and 5.05 eV below the conduction-band bottom. (+2/+1) lies 1.13 eV above the valence-band top and 4.22 eV below the conduction-band bottom. (+1/0) lies 3.08 eV above the valence-band top and 2.26 eV below the conduction-band bottom. (0/−1) lies 3.71 eV above the valence-band top and 1.64 eV below the conduction-band bottom. (−1/−2) lies 4.32 eV above the valence-band top and 1.03 eV below the conduction-band bottom.", "Counting from the valence-band top, the study from r²SCAN's energies, in the same gap, has (+3/+2) at 0.60 eV; (+2/+1) at 1.35 eV; (+1/0) at 3.22 eV; (0/−1) at 3.88 eV; (−1/−2) at 4.40 eV.", "At a charge of −1, with four unpaired electrons and 70% of the atoms' spin on one Ru, it has 4 N at 2.06 to 2.16 Å, where Sc had 4 N at 2.02 to 2.06 Å. At a charge of 0, with one unpaired electron and 66% of the atoms' spin on one Ru, it has 4 N at 1.99 to 2.09 Å, where Sc had 4 N at 2.02 to 2.06 Å. At a charge of −2, with three unpaired electrons and 70% of the atoms' spin on one Ru, it has 4 N at 2.13 to 2.19 Å, where Sc had 4 N at 2.02 to 2.06 Å, and lies 0.3 Å off the site. At a charge of +1, it has 4 N at 1.91 to 2.04 Å, where Sc had 4 N at 2.02 to 2.06 Å. At a charge of +2, with one unpaired electron and 64% of the atoms' spin on one Ru, it has 4 N at 1.85 to 1.95 Å, where Sc had 4 N at 2.02 to 2.06 Å.", "The defect's own relaxation in HSE06 gained 0.20 eV at +5, 0.10 eV at +4, 0.04 eV at +3, 0.02 eV at +2, 0.01 eV at +1, 0.01 eV at 0, 0.02 eV at −1, 0.01 eV at −2, 0.02 eV at −3, 0.05 eV at −4 and 0.03 eV at −5.", "At a charge of 0 the defect can capture a hole from the valence-band top, which frees 3.08 eV. The atoms then move, by 1.3 amu^½ Å in mass-weighted distance, and give 0.74 eV to phonons, so the emission peaks at 2.35 eV. Of that relaxation, 0.24 eV is the correction for the cell's size, mostly for the ions' polarisation beyond it. The motion and its forces are only those within the cell. By the forces that set off that motion, the phonons' mean energy is 83 meV, and so the Huang–Rhys factor is 8.9. That makes the band 0.58 eV wide at half its height in the cold, and 0.61 eV at 300 K. The two states' parabolas cross 1.9 eV up, which is the classical barrier to capture without light. Any error in HSE06's gap passes into these energies. Stiff modes rule the phonons' mean energy, so the Huang–Rhys factor is a lower bound. This isn't the light of a transition within Ru's own d or f shells, which wasn't calculated. This hybrid's light, as it's calculated here, wasn't checked against measurement.", "Where Ru has a partly filled d or f shell, its levels are less sure, since its starting structures and spins come from semilocal functionals, and a hybrid too can misplace such a shell. That near the valence-band top, and at so high a charge, (+3/+2) may not lie in the gap at all, given the error of the correction for the cell's size.", "HSE06 often makes so wide a gap too narrow, by a few tenths of an eV or, in the widest, by over 2 eV, so levels may lie further from one edge or both than is given, and one just inside the true gap may be missed."], "on DD-RSH-CAM": ["Our DFT code then relaxed the perfect cell and twelve of the defect's structures in DD-RSH-CAM, on the same lattice. The perfect cell's atoms moved by up to 0.01 Å, which gained 0.01 eV, and the defect's structures were given the same moves beforehand. The valence-band top and the gap of 6.00 eV are DD-RSH-CAM's by our DFT code for the crystal's own cell, whose atoms were relaxed likewise, but on a k-mesh and with its symmetry kept. That hardly changed the gap. DD-RSH-CAM's share of exact exchange falls from 100% at short range to 22% at long range, which is the inverse of the crystal's electronic permittivity, and is half way between at 0.3 Å.", "At each structure's end our DFT code searched for a lower electronic state, with the net spin free. The atoms were held in that search, so it can miss a state that is lower only once they have moved. For the states that count it found none more than 0.03 eV lower.", "With r²SCAN, VASP also relaxed the states that are stable or nearly so in a larger supercell, of 128 atoms whose images lie 11.9 Å apart, and corrected them likewise. That changed their energies by −0.05 eV at +3, −0.01 eV at +2, −0.01 eV at +1, −0.01 eV at 0, −0.01 eV at −1, −0.01 eV at −2 and +0.04 eV at −3. DD-RSH-CAM wasn't run in that cell, and its energies at those charges are given the same changes. Any other charge takes the change of the nearest one that was repeated.", "As the Fermi level rises through the gap, the defect's charge goes from +3 to +2, then +1, then 0, then −1, then −2. (+3/+2) lies 0.68 eV above the valence-band top and 5.32 eV below the conduction-band bottom. (+2/+1) lies 1.49 eV above the valence-band top and 4.52 eV below the conduction-band bottom. (+1/0) lies 3.50 eV above the valence-band top and 2.51 eV below the conduction-band bottom. (0/−1) lies 3.91 eV above the valence-band top and 2.09 eV below the conduction-band bottom. (−1/−2) lies 5.04 eV above the valence-band top and 0.96 eV below the conduction-band bottom.", "Counting from the valence-band top, the study from r²SCAN's energies, in HSE06's gap of 5.3 eV, has (+3/+2) at 0.60 eV; (+2/+1) at 1.35 eV; (+1/0) at 3.22 eV; (0/−1) at 3.88 eV; (−1/−2) at 4.40 eV. That puts (+3/+2) 4.74 eV, (+2/+1) 3.99 eV, (+1/0) 2.12 eV, (0/−1) 1.46 eV and (−1/−2) 0.94 eV below HSE06's conduction-band bottom.", "At a charge of −1, with four unpaired electrons and 74% of the atoms' spin on one Ru, it has 4 N at 2.08 to 2.17 Å, where Sc had 4 N at 2.02 to 2.06 Å. At a charge of 0, with one unpaired electron and 70% of the atoms' spin on one Ru, it has 4 N at 2.00 to 2.07 Å, where Sc had 4 N at 2.02 to 2.06 Å. At a charge of −2, with three unpaired electrons and 75% of the atoms' spin on one Ru, it has 4 N at 2.18 to 2.21 Å, where Sc had 4 N at 2.02 to 2.06 Å, and lies 0.3 Å off the site. At a charge of +1, it has 4 N at 1.92 to 2.01 Å, where Sc had 4 N at 2.02 to 2.06 Å. At a charge of +2, with one unpaired electron and 70% of the atoms' spin on one Ru, it has 4 N at 1.86 to 1.94 Å, where Sc had 4 N at 2.02 to 2.06 Å.", "The defect's own relaxation in DD-RSH-CAM gained 0.39 eV at +5, 0.19 eV at +4, 0.09 eV at +3, 0.04 eV at +2, 0.04 eV at +1, 0.02 eV at 0, 0.04 eV at −1, 0.04 eV at −2, 0.05 eV at −3, 0.11 eV at −4 and 0.17 eV at −5.", "At a charge of 0 the defect can capture a hole from the valence-band top, which frees 3.50 eV. The atoms then move, by 1.3 amu^½ Å in mass-weighted distance, and give 0.79 eV to phonons, so the emission peaks at 2.71 eV. Of that relaxation, 0.24 eV is the correction for the cell's size, mostly for the ions' polarisation beyond it. The motion and its forces are only those within the cell. By the forces that set off that motion, the phonons' mean energy is 83 meV, and so the Huang–Rhys factor is 9.5. That makes the band 0.61 eV wide at half its height in the cold, and 0.63 eV at 300 K. The two states' parabolas cross 2.3 eV up, which is the classical barrier to capture without light. Any error in DD-RSH-CAM's gap passes into these energies. Stiff modes rule the phonons' mean energy, so the Huang–Rhys factor is a lower bound. This isn't the light of a transition within Ru's own d or f shells, which wasn't calculated. This hybrid's light, as it's calculated here, wasn't checked against measurement.", "Where Ru has a partly filled d or f shell, its levels are less sure, since its starting structures and spins come from semilocal functionals, and a hybrid too can misplace such a shell."]}, "run_times": ["HSE06 single point, with a search for lower states, in our DFT code, 2 runs (64 atoms): 113 to 184 s each on 8 vCPUs (AMD EPYC, Intel Xeon).", "HSE06 relaxation, with a search for lower states, in our DFT code, 13 runs (64 atoms): 65 to 1,290 s each on 8 vCPUs (AMD EPYC, Intel Xeon).", "HSE06 band edges of the host in our DFT code (16 atoms): 15 s on 16 vCPUs (AMD EPYC).", "HSE06 relaxation of the host's own cell in our DFT code (16 atoms): 73 s on 8 vCPUs (Intel Xeon).", "HSE06 band edges of the host in our DFT code (16 atoms): 43 s on 8 vCPUs (AMD EPYC).", "DD-RSH-CAM single point, with a search for lower states, in our DFT code, 2 runs (64 atoms): 189 to 198 s each on 8 vCPUs (AMD EPYC, Intel Xeon).", "DD-RSH-CAM relaxation, with a search for lower states, in our DFT code, 13 runs (64 atoms): 95 to 2,018 s each on 8 vCPUs (AMD EPYC, Intel Xeon).", "DD-RSH-CAM band edges of the host in our DFT code (16 atoms): 23 s on 16 vCPUs (AMD EPYC).", "DD-RSH-CAM relaxation of the host's own cell in our DFT code (16 atoms): 127 s on 8 vCPUs (Intel Xeon).", "DD-RSH-CAM band edges of the host in our DFT code (16 atoms): 192 s on 8 vCPUs (Intel Xeon).", "HSE06 single point of a reference in our DFT code, 2 runs (2 atoms): 31 to 32 s each on 8 vCPUs (AMD EPYC).", "r²SCAN single point, with a search for lower states, in our DFT code, 7 runs (64 atoms): 20 to 157 s each on 8 vCPUs (AMD EPYC, Intel Xeon).", "r²SCAN single point of a reference in our DFT code, 2 runs (2 atoms): 7 to 8 s each on 8 vCPUs (AMD EPYC).", "G₀W₀ of the host in our DFT code (16 atoms): 19 s on 16 vCPUs (AMD EPYC).", "G₀W₀ of a doped supercell in our DFT code (64 atoms): 23 s on 16 vCPUs (AMD EPYC)."]}